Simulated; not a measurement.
{"formula": "Tl4Y3NpSe8", "space_group": "R-3m", "property": "effective masses", "method": {"name": "r²SCAN+rVV10 without spin–orbit coupling or phonons, as the bare bands' conductivity masses, averaged over each edge's carriers at 300 K", "program": "The DFT code and BoltzTraP2 26.3.1", "known_error": "We have no test on magnets or on f bands, whose masses depend strongly on the functional."}, "notes": ["A carrier's mass is the harmonic mean over directions.", "The distance to the next band is the least at one k-point, among the states within 0.1 eV of the edge.", "A density-of-states mass is that of one band with both spins which would hold as many carriers.", "Spin–orbit coupling splits a degenerate valence top, and can make the holes' density-of-states mass lighter.", "The moments are held in their order, which a real crystal may have lost at 300 K. Another order, even of nearly the same energy, can halve or double a heavy mass.", "The calculated cell is nearly 4 copies of a smaller one. That folds the bands, so the next band can be the same one, brought from another wavevector.", "In reality an actinide's 5f bands are much changed by spin–orbit coupling and by correlation, which are left out, so the figures for any edge that is made of them are only a rough guide.", "The remaining notes are on the crystal's structure and ground state.", "A partly filled 5f shell has several states in r²SCAN, and a calculation can end in one that is up to 0.1 eV per atom above the lowest, with another gap and another ranking of the magnetic orders.", "The ground state's moments on neptunium are the spins alone, without the orbital moments that spin–orbit coupling brings. The real moments on neptunium, and their order, may be quite different, or they may vanish.", "r²SCAN puts the filled 5f levels of neptunium too high and the empty ones too low, so the real gap may be much wider than r²SCAN's.", "With spin–orbit coupling a gap in r²SCAN+rVV10 is usually too narrow, so it needn't be nearer the real one than the gap without.", "r²SCAN+rVV10 can choose the wrong magnetic order, or give one to a crystal that really has none."], "caution": "Some of these results are doubtful; see the notes after them.", "structure": {"cell": {"a": 8.348, "c": 23.018}, "sites": [["Tl", "3a", 0, 0, 0], ["Tl", "9e", 0.5, 0, 0], ["Y", "9d", 0.5, 0, 0.5], ["Np", "3b", 0, 0, 0.5], ["Se", "6c", 0, 0, 0.2353], ["Se", "18h", 0.1638, 0.8362, 0.0975]], "relaxed_in": "r²SCAN+rVV10", "starting_structure": "a calculated one from the Alexandria database"}, "values": {"electron_mass_mₑ": 0.85, "electron_masses_by_direction_mₑ": {"in the ab plane": 0.61, "along c": 4.5}, "electron_density_of_states_mass_mₑ": 1.6, "effective_density_of_conduction_states_at_300_K_per_cm3": 5.2e+19, "distance_to_the_next_conduction_band_of_its_spin_eV": 0.0, "distance_to_the_conduction_bottom_of_the_other_spin_eV": 0.07, "hole_mass_mₑ": 1.3, "hole_masses_by_direction_mₑ": {"in the ab plane": 0.92, "along c": 7.1}, "hole_density_of_states_mass_mₑ": 1.6, "effective_density_of_valence_states_at_300_K_per_cm3": 5e+19, "distance_to_the_next_valence_band_of_its_spin_eV": 0.0, "distance_to_the_valence_top_of_the_other_spin_eV": 0.26}, "ground_state": {"method": "r²SCAN+rVV10", "program": "dft", "energy_above_hull_meV_per_atom": 2, "magnetic_order": "ferromagnetic", "kind_of_order_is_decided_in_this_method": false}, "notes_on_the_results": {"notes": ["Spin–orbit coupling, which is left out, takes much of r²SCAN+rVV10's gap, so the real masses may be far from these, and even several times lighter.", "Two bands of one spin meet at the conduction bottom, to within 5 meV.", "Two bands of one spin meet at the valence top, to within 5 meV.", "The remaining notes are on the crystal's structure and ground state.", "The magnetic order is undecided, since the lowest states are too close to rank with confidence.", "The magnetic order is in doubt, since the runs that ranked the orders may have filled the orbitals differently."]}, "run_times": {"this_property": ["r²SCAN+rVV10 single point with band energies, 6 runs (16 atoms, 108 k-points, spin-polarised): from 1.8 min (bands at 19 k-points) to 8.4 min (bands at 320 k-points) on 16 vCPUs, summing to 25 min.", "BoltzTraP2, band interpolation and Boltzmann transport (16 atoms, 21 bands, 629 irreducible k-points): 19 s on 4 vCPUs (Intel Xeon).", "Together these used 6.8 vCPU-hours."]}}